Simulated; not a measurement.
{"formula": "Ba3(BO3)As", "space_group": "P6_3/mmc", "property": "point defect", "of": {"defect": "Fe on Ba's site", "site": ["Ba", "2b", 0, 0, 0.25]}, "method": {"name": "r²SCAN supercell at one k-point, searched from several starting structures in PBEsol, corrected for its size, and set against HSE06's band edges", "program": "VASP 6.6.1, with our DFT code for the band edges and the permittivity, and pydefect 0.10.1 for the correction", "known_error": "Twenty-nine levels of Ti to Cu, nearly all in tetrahedral semiconductors, were 0.2 eV from measured ones on average, but both in gaps of over 3.5 eV were 0.8 too high; formation energies were 0.5 eV off for Schottky and Frenkel pairs, nearly all in halides, and a like calculation of neutral oxygen vacancies was 0.8 eV off."}, "notes": ["O₂ is taken as no richer than at 1000 K and 1 bar, and all else is at 0 K.", "The remaining notes are on the crystal's structure and ground state.", "The gap in r²SCAN is typically 20 to 30% too narrow, by our tests."], "caution": "Some of these results are doubtful; see the notes after them.", "values": {"host_band_gap_eV": 2.29, "stable_charges": [0, -1, -2], "transition_levels": [{"charges": "0/-1", "above_valence_band_eV": 1.7, "below_conduction_band_eV": 0.6}, {"charges": "-1/-2", "above_valence_band_eV": 2.19, "below_conduction_band_eV": 0.1}], "formation_energy_with_fermi_level_at_valence_band_top_eV": {"0": 2.79, "-1": 4.49, "-2": 6.68}, "formation_energy_with_fermi_level_in_mid_gap_eV": 2.79, "growth_for_these_energies": {"favours_the_defect": "most", "chemical_potentials_from_elements_at_0_K_eV": {"Fe": 0.0, "Ba": -1.98}, "in_equilibrium_with": ["solid Ba₃(BO₃)₂ from our own calculations", "solid BaFe₂As₂ from the Materials Project"]}, "unpaired_electrons": {"0": 4, "-1": 3, "-2": 2}, "capture_of_a_carrier": {"charge_before": -1, "captures": "hole", "zero_phonon_line_eV": 1.7, "relaxation_energy_eV": 0.87, "mean_phonon_energy_meV": 37, "huang_rhys_factor": 23.6, "classical_barrier_to_nonradiative_capture_eV": 0.19, "emission_peak_if_radiative_eV": 0.82, "emission_width_at_300_K_eV": 0.54}}, "structure": {"cell": {"a": 5.534, "c": 13.914}, "sites": [["Ba", "2b", 0, 0, 0.25], ["Ba", "4f", "1/3", "2/3", 0.6021], ["B", "2c", "1/3", "2/3", 0.25], ["As", "2a", 0, 0, 0], ["O", "6h", 0.4782, 0.9564, 0.25]], "relaxed_in": "r²SCAN", "starting_structure": "a measured one from the Crystallography Open Database"}, "ground_state": {"method": "r²SCAN", "program": "our DFT code", "energy_above_hull_meV_per_atom": 0, "magnetic_order": "none"}, "notes_on_the_results": {"notes": ["Charges from +2 to −2 were calculated, in a supercell of 48 atoms whose images lie 9.6 Å apart. There, at one mean-value k-point, away from Γ, VASP relaxed 28 defect structures with PBEsol, and then, with r²SCAN, the best at each charge that the defect held. A relaxation stops, often at its first step in the second functional, once it is predicted to gain under 4 meV more in the first or 8 meV in the second, and that gain is counted. One that runs out of steps may have up to 50 meV left. The size correction (after Kumagai and Oba) uses a static permittivity of 13.6 to 15.2 by axis. Of two sites it is on the one that is lowest at a charge of 0, by 0.80 eV in PBEsol. Its other charges were started only there, and on another site its levels may differ.", "Aligned by the mean electrostatic potential, HSE06's valence-band top lies 0.30 eV below r²SCAN's, and its conduction-band bottom 0.20 eV above r²SCAN's, whose gap is 1.80 eV with the supercell's settings. Unless it is said below, a deep level stays put while those edges move, so its depth changes by that edge's shift.", "At a charge of 0, with four unpaired electrons and 93% of the atoms' spin on one Fe, it has 2 O at 2.02 Å, 1 As at 2.47 Å and 2 B at 2.90 Å, where Ba had 6 O at 2.77 Å, 3 B at 3.19 Å and 2 As at 3.48 Å (of which 1 B is now 4.28 Å away, 1 As is now 4.59 Å away and 4 O are now 3.00 to 3.84 Å away), and lies 1.2 Å off the site. At a charge of −1, with three unpaired electrons and 97% of the atoms' spin on one Fe, it has 2 O at 2.17 to 2.32 Å, 1 As at 2.38 Å and 2 B at 2.95 to 3.18 Å, where Ba had 6 O at 2.77 Å, 3 B at 3.19 Å and 2 As at 3.48 Å (of which 1 B is now 4.33 Å away, 1 As is now 4.95 Å away and 4 O are now 3.00 to 3.94 Å away), and lies 1.5 Å off the site. At a charge of −2, with two unpaired electrons and 91% of the atoms' spin on one Fe, it has 2 O at 2.09 to 2.31 Å, 1 As at 2.37 Å and 1 B at 2.45 Å, where Ba had 6 O at 2.77 Å, 3 B at 3.19 Å and 2 As at 3.48 Å (of which 2 B are now 4.37 to 4.50 Å away, 1 As is now 5.44 Å away and 4 O are now 3.58 to 4.41 Å away), and lies 2.1 Å off the site.", "At a charge of −1 the defect can capture a hole from the valence-band top, which frees 1.70 eV. The atoms then move, by 4.7 amu^½ Å in mass-weighted distance, and give 0.87 eV to phonons, so the emission peaks at 0.82 eV. Of that relaxation, 0.21 eV is the correction for the cell's size, mostly for the ions' polarisation beyond it. The motion and its forces are only those within the cell. By the forces that set off that motion, the phonons' mean energy is 37 meV, and so the Huang–Rhys factor is 24. That makes the band 0.42 eV wide at half its height in the cold, and 0.54 eV at 300 K. The two states' parabolas cross 0.19 eV up, which is the classical barrier to capture without light. Any error in HSE06's gap passes into these energies. Stiff modes rule the phonons' mean energy, so the Huang–Rhys factor is a lower bound. This isn't the light of a transition within Fe's own d or f shells, which wasn't calculated. In our tests in GaN, this method's emission peaks were 0.15 to 0.9 eV too low.", "At a charge of +2 at least one starting structure didn't settle, or rearranged the whole cell, and is left out. Where Fe has a partly filled d or f shell, its levels are less sure, since r²SCAN misplaces such a shell. That near the conduction-band bottom, and at so high a charge, (−1/−2) may not lie in the gap at all, given the error of the correction for the cell's size.", "With the Fermi level at the valence-band top, the formation energy is 5.15 eV at a charge of +2. By these runs that charge is never stable, and in a larger cell the defect may not keep it.", "The level (−1/−2) lies inside r²SCAN's own conduction band, and would leave the gap if it moved with that edge to HSE06's. At a charge of −2 it has moved so far that it is really an interstitial beside a vacancy. An electron that might trap itself beside it wasn't sought. Places off the site weren't searched at a charge of 0, and so small an ion may lie lower at one. Only the nearest neighbours are listed, so longer bonds may be left out."]}, "run_times": {"this_property": ["Our DFT code, r²SCAN single point (16 atoms, 32 k-points): 8 s on 4 vCPUs (AMD EPYC).", "Our DFT code, HSE06 single point with band energies (16 atoms, 32 k-points, bands at 1 k-point): 52 s on 16 vCPUs (AMD EPYC).", "Our DFT code, r²SCAN single point with band energies (16 atoms, 81 k-points, bands at 4 k-points): 14 s on 4 vCPUs (AMD EPYC).", "Our DFT code, r²SCAN DFPT Γ-point phonons, permittivity and Born charges with their ground state (16 atoms, 50 k-points, further k-points of its own for the field's response): 59 s on 16 vCPUs (AMD EPYC).", "pydefect, finite-size charge corrections, 30 runs: 2 to 3 s each on 4 vCPUs, summing to 66 s.", "Its runs, timed or not, include those on the perfect crystal, and any on an element, but not those behind its hull of competing phases."]}}